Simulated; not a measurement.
{"step": "Rh(acac)3* → Rh(acac)2* + acac*", "covered_by": "NH*, 10 in the cell, or 5.6 a nm²", "abbreviations": {"acac": "acetylacetonate, C5H7O2"}, "face": "Rh(211)", "about": "Part of a network of reactions for the thermal atomic layer deposition of Rh on itself. The slab was cut from the crystal at rev-vdW-DF2's lattice (a = 3.811 Å), and is 8.4 Å thick, with its lowest 50% of atoms held. It has (111) terraces three atoms wide, between (100) steps. In rev-vdW-DF2's tests of this slab with Cl, CO and an adatom, a finer k-mesh than the energies' moved an energy of adsorption by up to 0.02 eV (1.3%), a wider cell (where the site was the same) by 0.006 eV (0.4%), and more held layers by 0.03 eV (1.7%), where the percentages are of those energies' mean size. The clean slab has no moment in rev-vdW-DF2, but r²SCAN+rVV10 has a magnetic state that is 2 meV an atom lower, which isn't used.", "method": "Plane-wave PAW DFT in our DFT code. rev-vdW-DF2 made the structures and vibrations, from starts that learned potentials proposed, and r²SCAN+rVV10, optB88-vdW and RPBE are single points on those structures. optB88-vdW is close kin to rev-vdW-DF2, so their agreement shows little. RPBE has no dispersion, so it binds large fragments too weakly, to the slab and to each other. A star marks what is adsorbed. Energies are electronic, with no zero-point energy unless they say so. PET-MAD ran with D3 dispersion. The slab is Rh120, with its lowest 60 atoms held, in a cell of 1.78 nm² by 30 Å, with a dipole correction. Its k-mesh is 2×2 shifted for structures and 2×2 shifted for energies, which are extrapolated from a Gaussian smearing of 0.2 eV. Each energy had a search for lower electronic states. rev-vdW-DF2's also tested for a magnet, and the other methods have spin only where it found one. In a bond or a structure the slab's atoms are marked (s) and the layer's (l), and z is from the slab's highest atom under the layer alone. Atoms count as bonded within 1.22 times the sum of their covalent radii plus 0.1 Å, and hollows of different stacking aren't told apart. Wavenumbers are with the slab held still, so by the reduced mass the stretch of a bond to one of its atoms is too low, by up to about half where that atom is much the lighter. The layer is held still too, so the stretch of a heavy atom's bond to one of its light atoms can be several times too low. The layer's copies are spectators, and whatever the equation names is added to them. Every structure has that same count, which stay whole on the slab but are arranged anew, and its energy is taken against the layer alone, as its own search arranged it, which needn't be the lowest way. What is added can squeeze the spectators into the rest of a small cell, which can cost more than on a wide face at this coverage. Only a metal atom that is added, bare or in a complex, may bond to spectators, and not if one of its ligands is their like. Any other bond to one counts as another species, and so as another step. Whether such a layer would form, or last at a process's temperature, isn't tested here. Each reactant and product is at its lowest found, in a cell of its own with the whole layer. But Rh(acac)3* was sought by landing the free molecule, so a lower form may lie behind a barrier. A path may pass through such a form, and the values still count from the given one.", "the_layer_alone_in_rev-vdW-DF2": {"copies_by_their_bonds": {"N to 3 Rh": 6, "N to 4 Rh": 4}}, "search": "The learned potential PET-MAD began 32 scans, tried tops in 144 further arrangements of the spectators, and refined the lowest. DFT tried 1 of its lowest paths, and a lower one may exist. Moves between sites, of the spectators too, are taken to be faster than the step.", "known_errors": ["Against 15 barriers of small molecules on Ru, Rh, Ir and NiAl, derived from measurements (three are those of functionals that match molecular beams, one of them RPBE), the mean absolute error was 0.41 eV (46% of the mean size) in rev-vdW-DF2, 0.50 (55%) in r²SCAN+rVV10, 0.35 (39%) in optB88-vdW and 0.16 (18%) in RPBE. On average rev-vdW-DF2 put the 7 from the gas 0.56 eV (77%) too low, the 5 splittings on the surface 0.29 eV (31%) too low and the 3 recombinations 0.28 eV (22%) too high. In rev-vdW-DF2, 29 differences between them of over 0.2 eV (0.87 on average) were 58% off, and 86% had the right sign. So rev-vdW-DF2 missed our pass mark (0.2 eV and 25%, with differences under 50% off and 85% right in sign). RPBE met it. Trends between faces are barely tested. No measured case had a halogen, a precursor or a large ligand, or was on Mo or a silicide.", "In all 26 whole reactions that were checked against tabulated enthalpies (of metal halides, carbonyls and RuO₄), all four methods put the way from the gaseous precursor to the film too far uphill, by a mean 1.6 to 1.9 eV a molecule (47% to 57% of the mean size). Their spread doesn't show this error, and how it's shared among the steps is unknown.", "That check is of clean faces. Among spectators only two values were checked, water's binding among O on Ru and CO's barrier to burning among O on Rh (with 0.44 of a layer, against the measured 0.5), and the mean absolute error was 0.18 eV (20% of the mean size) in rev-vdW-DF2, 0.33 (37%) in r²SCAN+rVV10, 0.18 (21%) in optB88-vdW and 0.27 (30%) in RPBE. These are too few for a pass.", "A lower arrangement may exist. A fragment that is no step's reactant has seldom had such a start.", "Of 161 random states and tops on covered faces, a search twice as long from another seed found one lower by over 0.1 eV for 29 (18%), by 1.12 eV at most, and only a higher one for 25. It found one for 1 of the 2 that had none.", "In 14 random cases with no spin in the narrower cells, VASP's r²SCAN+rVV10 gave the saddles' heights over their two ends within 0.008 eV of this program's on average (1.0% of their mean size), and 0.04 eV at worst."], "outcome": "The top is a saddle that was converged on DFT's forces, with a negative curvature along its mode. DFT relaxations from its two sides gave the structures before and after it. Those could stop at 0.05 eV/Å, so either may be a shelf and no true minimum. It's the highest point of a path of several stages, not all of which DFT followed. The reactants are still whole on both sides of this saddle, so it only changes how they're bound. A further search went on from there towards the products, and its top lies 0.18 eV lower in rev-vdW-DF2.", "top_above_the_reactants_eV": {"covered": {"rev-vdW-DF2": 1.37, "r²SCAN+rVV10": 1.15, "optB88-vdW": 1.28, "RPBE": 2.68, "range": "1.53 eV, 94% of their mean size (0.22 eV without RPBE)"}, "clean": {"rev-vdW-DF2": 1.03, "r²SCAN+rVV10": 0.88, "optB88-vdW": 1.08, "RPBE": 2.02}}, "top_above_the_free_molecule_eV": {"covered": {"rev-vdW-DF2": 0.0, "r²SCAN+rVV10": -0.51, "optB88-vdW": -0.4, "RPBE": 2.98, "range": "3.49 eV, 359% of their mean size (0.51 eV without RPBE)", "signs": "differ, but only by RPBE's"}, "clean": {"rev-vdW-DF2": -1.8, "r²SCAN+rVV10": -2.61, "optB88-vdW": -1.9, "RPBE": 2.05}}, "rise_of_the_top_from_the_clean_face_eV": {"rev-vdW-DF2": 1.8, "r²SCAN+rVV10": 2.1, "optB88-vdW": 1.5, "RPBE": 0.94, "range": "1.16 eV, 73% of their mean size (0.60 eV without RPBE)", "signs": "agree"}, "rates": {"about": "By transition-state theory, at kT/h over the highest in free energy of the top and the two sides, with no tunnelling, diffusion or count of equivalent paths. Where two fragments meet, a constant is per site, and is to be multiplied by both coverages. The adsorbate's atoms vibrate harmonically on a rigid slab, with imaginary modes and those under 50 cm⁻¹ raised to that, which understates the entropy of what is loosely bound. They leave out the layer's own vibrations and the entropy of its arrangements. The products apart have no energy here, so no rise to them is counted.", "°C": [200, 300, 400], "forward": {"rev-vdW-DF2_zero_point_change_to_the_top_eV": -0.04, "rev-vdW-DF2_prefactor_over_the_top_at_300_°C_per_s": "3.4e+11", "log10_rate_constant_per_s": {"rev-vdW-DF2": [-2.6, -0.1, 1.6], "r²SCAN+rVV10": [-0.2, 1.8, 3.3], "optB88-vdW": [-1.7, 0.6, 2.3], "RPBE": [-16.6, -11.7, -8.2], "range": [16.4, 13.5, 11.5], "range_without_RPBE": [2.4, 1.9, 1.7]}}, "from_the_gas": {"about": "Of an ideal gas that is trapped at every collision, and then either leaves or takes this step, on 15 sites a nm². It assumes a free way to where the path begins, which may be a ready hole in the layer, so the real chance may be orders of magnitude lower.", "collisions_per_site_and_s_at_10_Pa": [4000.0, 3700.0, 3400.0], "log10_chance_per_collision_if_the_way_in_is_free": {"rev-vdW-DF2": [-7.9, -7.8, -7.7], "r²SCAN+rVV10": [-2.4, -3.3, -3.9], "optB88-vdW": [-3.6, -4.2, -4.7], "RPBE": [-39.6, -34.0, -30.0], "range": [37.2, 30.7, 26.1], "range_without_RPBE": [5.5, 4.5, 3.8]}}}, "in_rev-vdW-DF2": {"apart": {"Rh(acac)3*": "no bond to the slab"}, "along_the_path": {"before": {"eV_against_the_top_on_the_structures_mesh": -1.26, "parting_Rh1–O15_Å": 2.0, "bonded": "no bond to the slab"}, "top": {"eV_against_the_top_on_the_structures_mesh": 0.0, "parting_Rh1–O15_Å": 2.04, "bonded": "Rh to 1 Rh; O to 1 Rh; C to 1 Rh"}, "after": {"eV_against_the_top_on_the_structures_mesh": -0.1, "parting_Rh1–O15_Å": 2.04, "bonded": "Rh to 1 Rh; O to 1 Rh; C to 1 Rh"}}, "at_the_top": {"bonds_to_the_slab_Å": {"Rh1–Rh(s)": [3.13], "O7–Rh(s)": [2.35], "C8–Rh(s)": [2.3]}, "own_bonds_Å": {"C2–C6": 1.5, "C6–O7": 1.26, "C6–C8": 1.45, "C8–C10": 1.44, "C10–C11": 1.51, "Rh1–O15": 2.04, "C10–O15": 1.27, "C16–C20": 1.51, "Rh1–O21": 2.05, "C20–O21": 1.28, "C20–C22": 1.4, "C22–C24": 1.41, "C24–C25": 1.5, "Rh1–O29": 2.02, "C24–O29": 1.28, "C30–C34": 1.51, "Rh1–O35": 2.02, "C34–O35": 1.28, "C34–C36": 1.41, "C36–C38": 1.4, "C38–C39": 1.5, "Rh1–O43": 2.01, "C38–O43": 1.29}, "bader_charge_e": -0.28, "bader_charges_e": {"Rh1": 1.24, "C2": -0.01, "C6": 0.84, "O7": -1.11, "C8": -0.11, "C10": 0.79, "C11": 0.01, "O15": -1.08, "C16": 0.02, "C20": 0.74, "O21": -1.03, "C22": -0.06, "C24": 0.73, "C25": -0.01, "O29": -1.06, "C30": 0.01, "C34": 0.76, "O35": -1.05, "C36": -0.07, "C38": 0.73, "C39": -0.01, "O43": -1.06}, "work_function_eV": {"the_layer_alone": 3.9, "with_it": 3.38}, "wavenumbers_cm-1": "80i 26 38 46 49 58 60 67 77 80 84 86 101 109 139 148 151 160 163 170 173 175 183 194 205 217 226 235 245 251 260 266 283 309 317 321 396 422 425 436 438 447 510 539 541 561 598 610 628 644 648 659 680 686 767 769 834 895 919 922 923 932 937 968 987 999 1001 1007 1007 1010 1011 1012 1013 1015 1020 1180 1186 1188 1203 1249 1254 1321 1324 1337 1343 1344 1345 1379 1386 1388 1403 1406 1407 1414 1418 1418 1419 1428 1431 1435 1441 1447 1472 1502 1507 1512 1525 1533 2867 2904 2905 2942 2943 2953 2955 2974 2976 2999 3010 3010 3014 3023 3025 3037 3047 3049 3050 3084 3107", "to_the_nearest_spectators_Å": ["H5–H(l) 1.96", "H28–H(l) 2.24", "H42–H(l) 2.50"], "structure_Å": "Rh1 0.00 0.00 3.23; C2 2.53 3.49 2.28; H3 2.72 3.54 3.36; H4 3.39 3.03 1.77; H5 2.40 4.52 1.90; C6 1.27 2.73 2.04; O7 1.34 1.52 1.68; C8 0.03 3.41 2.35; H9 0.15 4.50 2.46; C10 -0.94 2.88 3.26; C11 -1.88 3.85 3.94; H12 -1.77 4.88 3.56; H13 -2.92 3.51 3.82; H14 -1.67 3.85 5.02; O15 -1.10 1.68 3.64; C16 -1.32 -1.99 6.82; H17 -0.38 -2.52 7.02; H18 -1.36 -1.13 7.51; H19 -2.17 -2.65 7.02; C20 -1.32 -1.49 5.39; O21 -0.33 -0.72 5.12; C22 -2.35 -1.87 4.53; H23 -3.13 -2.51 4.94; C24 -2.52 -1.47 3.19; C25 -3.78 -1.84 2.45; H26 -4.33 -2.67 2.93; H27 -4.45 -0.96 2.40; H28 -3.54 -2.08 1.40; O29 -1.71 -0.78 2.49; C30 3.81 1.12 4.87; H31 4.54 0.49 5.38; H32 3.36 1.82 5.58; H33 4.34 1.71 4.11; C34 2.73 0.30 4.21; O35 1.59 0.87 4.13; C36 3.05 -0.98 3.73; H37 4.07 -1.32 3.90; C38 2.19 -1.91 3.12; C39 2.74 -3.24 2.69; H40 1.97 -4.02 2.76; H41 3.63 -3.52 3.27; H42 3.03 -3.17 1.62; O43 0.95 -1.73 2.84; Rh(s) -0.20 0.61 0.16; Rh(s) -0.95 3.28 0.27; H(l) 3.96 5.69 1.79; H(l) -3.82 -4.23 0.84; H(l) 3.20 -5.54 0.84"}}, "notes": ["Rh(acac)3* is bound differently on the clean face (C to 1 Rh (×3); O to 1 Rh), so the two faces' values are of unlike states.", "On the clean face, the reactants are still whole on both sides of the saddle, so it only changes how they're bound.", "In RPBE the reactant lies above the free molecule at this structure, so barriers and rates from that state mean little there."], "doubts": ["The barrier to getting through the layer from the gas has no estimate here, and may be what limits this step."], "run_times": ["a search for a fragment's layers with the learned potential PET-MAD (200 atoms): 6,459 s on 16 vCPUs (Intel Xeon).", "anneals by molecular dynamics, and relaxations with a learned potential, and not DFT (140 atoms): 82 s on one shared H100.", "relaxations with a learned potential, and not DFT (140 atoms): 1 s on one shared H100.", "rev-vdW-DF2 relaxation of a slab in our DFT code, 4 runs (140 atoms): 157 to 216 s each on 16 vCPUs (AMD EPYC).", "rev-vdW-DF2 single point on a slab in our DFT code, with a search for lower electronic states, 4 runs (140 to 183 atoms): 86 to 722 s each on 16 vCPUs (AMD EPYC).", "a search for a fragment's poses with the learned potential PET-MAD (163 atoms): 2,488 s on 16 vCPUs (AMD EPYC).", "a search for a step's saddles with the learned potential PET-MAD, 3 runs (163 to 183 atoms): 5,099 to 8,520 s each on 16 vCPUs (AMD EPYC, Intel Xeon).", "a search for a fragment's poses among spectators with the learned potential PET-MAD (183 atoms): 1,877 s on 16 vCPUs (AMD EPYC).", "rev-vdW-DF2 search for a saddle and its ends in our DFT code, with the learned potential PET-MAD choosing the steps, 2 runs (183 atoms): 2,776 to 3,534 s each on 16 vCPUs (AMD EPYC).", "r²SCAN+rVV10 single point on a slab in our DFT code, with a search for lower electronic states, 2 runs (140 to 183 atoms): 579 to 1,170 s each on 16 vCPUs (Intel Xeon).", "optB88-vdW single point on a slab in our DFT code, with a search for lower electronic states, 2 runs (140 to 183 atoms): 198 to 239 s each on 16 vCPUs (AMD EPYC, Intel Xeon).", "RPBE single point on a slab in our DFT code, with a search for lower electronic states, 2 runs (140 to 183 atoms): 122 to 193 s each on 16 vCPUs (Intel Xeon).", "rev-vdW-DF2 force constants of an adsorbate by finite differences in our DFT code, 8 runs (183 atoms): 2,008 to 8,887 s each on 16 vCPUs (AMD EPYC, Intel Xeon)."]}